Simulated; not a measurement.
{"formula": "BaTi4S8", "space_group": "R-3m", "property": "a calculation that gave no result", "of": {"calculation": "the spins' linear response", "settings": {"transition": "Curie", "functional": "r2SCAN"}}, "method": {"name": "the spins' linear response, for the crystal as relaxed in r²SCAN", "program": "dft"}, "caution": "The crystal's structure or ground state is in some doubt; see the notes after the results.", "structure": {"cell": {"a": 6.887, "c": 22.863}, "sites": [["Ba", "3a", 0, 0, 0], ["Ti", "3b", 0, 0, 0.5], ["Ti", "9d", 0.5, 0, 0.5], ["S", "6c", 0, 0, 0.2283], ["S", "18h", 0.1651, 0.8349, 0.5624]], "relaxed_in": "r²SCAN", "starting_structure": "a calculated one from the Alexandria database"}, "ground_state": {"method": "r²SCAN", "program": "dft", "energy_above_hull_meV_per_atom": 0, "magnetic_order": "ferromagnetic", "kind_of_order_is_decided_in_this_method": false}, "notes_on_the_results": {"notes": ["The calculation in r²SCAN gave no ordering temperature. In this calculation the moments die, so there is nothing to couple.", "The remaining notes are on the crystal's structure and ground state.", "The magnetic order is undecided, since the lowest states are too close to rank with confidence. DFT often gives a metal weak moments that the real one lacks, so this one's may not be real."]}, "run_times": {"this_calculation": ["r²SCAN single point (13 atoms, 4×4×4 k-mesh, spin-polarised, light settings): 13 s on 4 vCPUs (AMD EPYC)."]}}